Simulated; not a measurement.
{"formula": "ScHfFeIr", "space_group": "F-43m", "property": "altermagnetism and spin splitting", "method": {"name": "r²SCAN", "program": "dft", "known_error": "Its classing of a given order agreed with a second analysis for all 137 antiferromagnets in our tests, so it is as sure as the calculated order and structure."}, "notes": ["The values leave out spin–orbit coupling.", "The remaining notes are on the crystal's structure and ground state.", "r²SCAN puts the magnetic metals Cr, Fe and Co too low in energy beside many of their compounds, so one that has been made can seem unstable, most of all where that element is among its competing phases.", "r²SCAN can give a metal moments that are too large, or that the real one lacks, and can choose the wrong order."], "caution": "The crystal's structure or ground state is in some doubt; see the notes after the results.", "values": {"is_altermagnet": false, "largest_spin_moment_within_a_sphere_μB": 1.3}, "structure": {"cell": {"a": 6.383}, "sites": [["Sc", "4a", 0, 0, 0], ["Hf", "4b", 0.5, 0.5, 0.5], ["Fe", "4c", 0.25, 0.25, 0.25], ["Ir", "4d", 0.75, 0.75, 0.75]], "relaxed_in": "r²SCAN", "starting_structure": "a calculated one from the Alexandria database"}, "ground_state": {"method": "r²SCAN", "program": "dft", "energy_above_hull_meV_per_atom": 86, "magnetic_order": "antiferromagnetic"}, "notes_on_the_results": {"notes": ["In the calculated order, spins are opposed in 2/3 of the Fe–Fe pairs at 4.51 Å and in none at 6.38 Å. The real crystal's pattern can be another.", "It isn't an altermagnet, since a translation takes one spin's atoms to the other's, which makes the two spins' bands the same at every k-point. None of the orders that were searched is one.", "The remaining notes are on the crystal's structure and ground state.", "In its magnetic order, a distortion strains the crystal by up to 0.5%, which is averaged out in the structure that is given."]}}